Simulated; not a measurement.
{"formula": "RuGa3", "space_group": "P4_2/mnm", "property": "surface energy and band edges", "of": {"face": "(0 0 1)", "terminations": ["half a plane of Ga, with Ga at 0.21 Å beneath it as cut", "half a plane of Ga, with RuGa at 1.58 Å beneath it as cut"]}, "method": {"name": "r²SCAN on a slab, with HSE06 for the band edges that are marked so", "program": "dft", "known_error": "In our tests on ten faces, ionisation energies were on average 0.4 eV off in HSE06 and 0.8 in r²SCAN, and up to 1.1 and 1.7 too low (MgO), and seven faces' affinities 0.3 and 0.4 eV off on average, and up to 0.9 and 1.2; the surface energy is untested."}, "notes": ["The band edges given are the crystal's own.", "The surface stress is rough: in our test on one face of a metal, it went from 0.8 to 1.9 N/m with the mesh and the thickness.", "The cut leaves half of one plane on each side, and a face that ends in a whole plane can have very different values.", "The cut breaks 24.0 Ga–Ga (2.82 to 3.15 Å) and 12.0 Ru–Ga (2.46 to 2.57 Å) bonds per nm², for the two new faces together.", "The slab's two sides differ, so its energy and stress are their means, and any pair of numbers is in the order of the terminations.", "The slab is bare and stoichiometric. A learned potential (PET-OMat) chose its cut and starting positions, from which r²SCAN relaxed it, with its middle held. A reconstruction may have been missed.", "The remaining notes are on the crystal's structure and ground state.", "In an intermetallic compound, boride, carbide or silicide of a transition metal, the gap in r²SCAN can be too wide as well as too narrow."], "caution": "Some of these results are doubtful; see the notes after them.", "values": {"mean_surface_energy_J_per_m2": 1.67, "ionisation_energy_eV": [4.45, 4.51], "electron_affinity_eV": [3.88, 3.93], "ionisation_energy_hse06_eV": [4.47, 4.47], "electron_affinity_hse06_eV": [3.67, 3.67], "work_function_eV": [4.41, 4.47], "mean_tensile_surface_stress_averaged_over_directions_N_per_m": 0.8, "outer_atoms_move_out_from_slab_middle_A": [{"Ga": -0.56}, {"Ga": -0.07}]}, "structure": {"cell": {"a": 6.461, "c": 6.727}, "sites": [["Ru", "4f", 0.1598, 0.1598, 0], ["Ga", "4c", 0, 0.5, 0], ["Ga", "8j", 0.3455, 0.3455, 0.2655]], "relaxed_in": "r²SCAN", "starting_structure": "a measured one from the Crystallography Open Database", "slab": {"atoms": 96, "thickness_A": 20.2, "surface_cell": {"a": 6.46, "b": 12.92, "gamma": 90.0}}}, "ground_state": {"method": "r²SCAN", "program": "dft", "energy_above_hull_meV_per_atom": 0, "magnetic_order": "none"}, "notes_on_the_results": {"notes": ["Relaxing moves Ga atoms by up to 2.5 Å, so the values are of a face that has rearranged, and may no longer end as it was cut.", "The slab has no gap, because its faces have states of their own or charge passes between them. Moments or a larger reconstruction could open a gap and lower the energy.", "The band edges in HSE06 rest on its gap for the crystal, of 0.80 eV. In our tests on eight semiconductors of Ru or Ir, HSE06's gaps were 0.3 eV wider than measured on average, and r²SCAN's were the nearer in six.", "HSE06 was run on a mesh that is coarse for a slab with no gap, so its band edges are less sure.", "Another cut of this face gives 1.68 J/m², as the mean of its two sides."]}, "run_times": {"this_property": ["The learned potential PET-OMat, first guess at the structure, which DFT may not use (16 atoms): 9 s on 4 vCPUs (AMD EPYC).", "The learned potential PET-OMat, screening and relaxations of candidate slabs, 3 runs (at most 128 atoms): from 49 s (1 face) to 6.5 min (13 faces) on 16 vCPUs, summing to 10 min.", "r²SCAN single point, 27 runs: from 12 s (32 atoms, 75 k-points) to 8.6 min (160 atoms, 24 k-points, cell with vacuum) on 16 vCPUs, summing to 65 min.", "r²SCAN single point, 3 runs: from 13 s (16 atoms, 5×5×5 k-mesh) to 46 s (32 atoms, 16 k-points, cell with vacuum) on 4 vCPUs (AMD EPYC), summing to 98 s.", "r²SCAN single point, 4 runs: from 17 s (16 atoms, 648 k-points) to 2.2 min (96 atoms, 24 k-points, cell with vacuum) on 16 vCPUs (AMD EPYC), summing to 4.4 min.", "r²SCAN single point (32 atoms, 432 k-points): 5 s on one H100 GPU.", "r²SCAN relaxation in a fixed cell (48 atoms, 9 k-points, cell with vacuum, 9 steps): 6.4 min on 4 vCPUs (Intel Xeon).", "r²SCAN relaxation in a fixed cell (48 atoms, 16 k-points, cell with vacuum, 6 steps): 50 s on 16 vCPUs (AMD EPYC).", "r²SCAN relaxation in a fixed cell, 2 runs (96 atoms, cell with vacuum): 7 s (6 k-points, 9 steps) and 8 s (12 k-points, 6 steps) on one H100 GPU.", "r²SCAN relaxation in a fixed cell, 14 runs (cell with vacuum): from 37 s (32 atoms, 16 k-points, 8 steps) to 8.4 min (96 atoms, 18 k-points, 8 steps) on 16 vCPUs (AMD EPYC), summing to 49 min.", "HSE06 single point with band energies (16 atoms, 54 k-points, bands at 5 k-points): 33 s on 16 vCPUs (AMD EPYC).", "r²SCAN single point with band energies, 2 runs (16 atoms, bands at 1 k-point): 10 s (5×5×5 k-mesh) and 11 s (54 k-points) on 4 vCPUs (AMD EPYC).", "HSE06 single point, 5 runs (cell with vacuum): from 2.3 min (32 atoms, 16 k-points) to 13 min (64 atoms, 8 k-points) on 16 vCPUs (AMD EPYC), summing to 43 min.", "Together these used 47 vCPU-hours and 20 s of an H100.", "These runs were for 6 cuts of its faces together."]}}